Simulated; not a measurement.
{"formula": "Sc6SnAs2S3", "space_group": "C2/m", "property": "orbital make-up of the electronic states", "method": {"name": "r²SCAN, with Löwdin's projections of the states", "program": "our DFT code", "known_error": "In our tests on 61 crystals, our DFT code and VASP agreed within 0.05 eV on a centre and 1 point on a share nine times in ten, but another choice of orbitals often changes a share by 10 to 60% of itself, and typically moves a centre by 0.1 eV, or by 0.3 for an early metal's d and 0.7 for a metal's p."}, "notes": ["Our DFT code projects the states on free atoms' orbitals, made orthogonal by Löwdin's method, and our own script averages over energy, so counts and shares are approximate.", "A shell's centre is the mean energy of the middle 80% of its filled states, over all its element's atoms, and its marks are the means around their 10% and 90% points. Its count includes its share of the bonds, so a formally empty shell has one too.", "Energies are from the Fermi level, and states are counted down to −17 eV. A shell may have gaps between its marks, so its centre is a mean and needn't be a level. Weight in a distant band can pull a mark far out, and the centre too.", "Densities of states are of both spins, and are converged to about 5%, except beside narrow peaks and in dips. Those at the Fermi level are averaged over about 0.1 eV, so beside a steep edge they take in its tail.", "The rest of the states lies in shells that aren't named, such as most elements' outer s, or in no orbital, as between the atoms. Most metals' empty p shells aren't projected on, so their neighbours' counts and shares take in part of that weight.", "The d shell of Sc is wide enough to take in part of the neighbours' states, so its weight in the filled states and at the Fermi level can be too high.", "These states are calculated without spin–orbit coupling, which would split Sn 5p."], "structure": {"cell": {"a": 16.765, "b": 3.802, "c": 7.722, "beta": 103.6}, "sites": [["Sc", "4i", 0.1692, 0, 0.5825], ["Sc", "4i", 0.1726, 0, 0.0865], ["Sc", "4i", 0.499, 0, 0.2677], ["Sn", "2a", 0, 0, 0], ["As", "4i", 0.3335, 0, 0.6667], ["S", "2c", 0, 0, 0.5], ["S", "4i", 0.333, 0, 0.1693]], "relaxed_in": "r²SCAN", "starting_structure": "a calculated one from the Alexandria database"}, "values": {"filled_shells": {"Sc 3d": {"electrons_per_atom": 1.9, "centre_eV": -3.12, "lower_mark_eV": null, "upper_mark_eV": -0.5}, "Sn 5s": {"electrons_per_atom": 1.4, "centre_eV": -7.72, "lower_mark_eV": -8.4, "upper_mark_eV": -5.3}, "Sn 5p": {"electrons_per_atom": 3.2, "centre_eV": -2.07, "lower_mark_eV": -4.9, "upper_mark_eV": -0.9}, "As 4s": {"electrons_per_atom": 1.6, "centre_eV": -11.53, "lower_mark_eV": -12.0, "upper_mark_eV": -10.5}, "As 4p": {"electrons_per_atom": 4.1, "centre_eV": -3.36, "lower_mark_eV": -5.1, "upper_mark_eV": -2.1}, "S 3p": {"electrons_per_atom": 4.8, "centre_eV": -5.29, "lower_mark_eV": -6.3, "upper_mark_eV": -3.9}}, "states_at_the_fermi_level_per_eV_per_atom": 0.37, "mean_states_per_eV_per_atom_in_ranges_from_the_fermi_level": {"−1.5 to 0 eV": 0.27, "−0.3 to 0 eV": 0.28, "0 to 0.3 eV": 0.43, "0 to 1.5 eV": 0.77}, "shares_at_the_fermi_level_percent": {"Sc 3d": 80, "Sn 5p": 7, "S 3p": 4, "As 4p": 3, "the rest": 6}, "states_at_the_fermi_level_per_eV_per_atom_of_its_element": {"Sc 3d": 0.59, "Sn 5s": 0.003, "Sn 5p": 0.3, "As 4s": 0.003, "As 4p": 0.07, "S 3p": 0.057}}, "ground_state": {"method": "r²SCAN", "program": "our DFT code", "energy_above_hull_meV_per_atom": 63, "magnetic_order": "none"}, "notes_on_the_results": {"notes": ["Part of Sc 3d lies far down, among the s bands, which pull its lower mark down to −8.2 eV, so that isn't given as a value.", "Within 1.5 eV of the Fermi level the density of states, per eV and atom and averaged over about 0.1 eV, is highest (1.42) at the upper end of that range. Within 1.5 eV of the Fermi level it is lowest (0.18) at −0.65 eV."]}, "run_times": {"this_property": ["Our DFT code, r²SCAN single point with density of states (12 atoms, 500 k-points, 2,916-point k-mesh for the density of states): 94 s on 16 vCPUs (AMD EPYC)."]}}